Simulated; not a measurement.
{"formula": "KCo2MnCl8", "space_group": "R-3", "property": "magnetocrystalline anisotropy and orbital moments", "method": {"name": "r²SCAN with spin–orbit coupling, by second variation with a local stand-in for r²SCAN's exchange–correlation kernel in the spins' response", "program": "dft", "known_error": "On 20 ferromagnetic metals in our tests, given their measured structures and orders, it had the measured easy direction for 15 and the anisotropy constant within a factor of two for 10, but another order can reverse its sign."}, "notes": ["The finest k-mesh has 1,568 points, with 159 empty bands and a smearing of 0.1 eV.", "In the calculated order, spins are opposed in all of the Co–Mn pairs at 4.11 Å and in none of the Co–Co pairs at 5.46 Å. The real crystal's pattern can be another.", "An element's sites are numbered as they come in the structure.", "The remaining notes are on the crystal's structure and ground state.", "r²SCAN+U+rVV10 can choose the wrong magnetic order, or give one to a crystal that really has none."], "caution": "The crystal's structure or ground state is in some doubt; see the notes after the results.", "values": {"anisotropy_constant_MJ_per_m3": null}, "structure": {"cell": {"a": 6.14, "c": 26.361}, "sites": [["K", "3a", 0, 0, 0], ["Co", "6c", 0, 0, 0.2454], ["Mn", "3b", 0, 0, 0.5], ["Cl", "6c", 0, 0, 0.3289], ["Cl", "18f", -0.0211, 0.3137, 0.4459]], "relaxed_in": "r²SCAN+U+rVV10 (U = 2.3 eV on Co and 1.7 eV on Mn)", "starting_structure": "a calculated one from the Alexandria database"}, "ground_state": {"method": "r²SCAN+U+rVV10", "program": "dft", "energy_above_hull_meV_per_atom": 92, "magnetic_order": "ferrimagnetic"}, "notes_on_the_results": {"notes": ["None of the figures below is given as a value, since it is an oxide or a halide that comes out as a metal, which is often false and then spoils the anisotropy.", "Spin–orbit coupling is added to the collinear state by second variation. In r²SCAN the spin moments within atomic spheres are Co 2.58, Mn −4.12, Cl1 0.14, Cl2 0.07 μB. This calculation leaves out the U, so its moments and gap differ from the ground state's. The net spin moment gives μ₀M = 0.08 T. The magnetic atoms are taken to be those of Co and Mn.", "The easy axis comes out as c. Spins at right angles to it, along a, cost 0.105 meV per magnetic atom more, so K = 0.175 MJ/m³, to within about 0.007 from the k-points and their smearing.", "Orbital moments within atomic spheres, in second variation, with the spins along c and then along a, and positive where parallel to the atom's spin: Co 0.093 and 0.087; Cl1 0.004 and 0.002 μB.", "The remaining notes are on the crystal's structure and ground state.", "The Mn ions lie on a symmetry axis and, by a rough count from the net moment, may have their d level partly filled. Uniform strains that split it led to no clearly lower state, but no run started from a Jahn–Teller distortion that alternates from ion to ion. So r²SCAN+U+rVV10 could have missed a gap that needs such a distortion, or an order of the orbitals or charges.", "The ground state's Fermi level lies about 0.2 eV below a gap of about 2.8 eV, with 1 hole between them for every 12 atoms.", "The crystal comes out as a metal with its U, which suits insulators: a U favours moments, and an order of charges or orbitals that would open a gap can be missed."]}, "run_times": {"this_property": ["r²SCAN single point with force-theorem magnetic anisotropy, 2 runs (12 atoms, 196 k-points, spin-polarised): 77 s and 11 min (1,568-point k-mesh for the non-self-consistent bands) on 16 vCPUs (Intel Xeon).", "pymatgen, Ewald sums of magnetic dipoles: 1 s on 4 vCPUs (Intel Xeon).", "Together these used 3.3 vCPU-hours."]}}